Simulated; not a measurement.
{"formula": "LaPd", "space_group": "Cmcm", "property": "phonon-limited electrical resistivity", "method": {"name": "Harmonic phonons and their coupling to the electrons by linear response in r²SCAN, without spin–orbit coupling, and then the Boltzmann equation, whose result our own script scales to the converged plasma energy", "program": "dft", "known_error": "In our tests it gave 0.35 to 1.6 times the measured resistivities of 37 compounds, and typically 0.85 times."}, "notes": ["The mesh of phonons stands for a supercell 11 Å wide. The electrons' smearing of 0.4 eV, with which the phonons were calculated, can hide a weak charge-density wave. For the sums over the Fermi surface, the phonons and their coupling were interpolated onto a much denser mesh.", "The resistivity that is given without an axis is the inverse of the conductivity's mean over directions, the mean free path is a mean too, and the plasma energy a root mean square.", "In our tests on 20 superconductors, λ in r²SCAN was typically 1.5 times the value inferred from experiment."], "caution": "Some of these results are doubtful; see the notes after them.", "values": {"resistivity_300K_microohm_cm": 23, "resistivity_by_axis_300K_microohm_cm": {"a": 24, "b": 31, "c": 18}, "resistivity_rise_300K_percent_per_K": 0.34, "resistivity_77K_microohm_cm": 5.1, "resistivity_of_8nm_wire_along_best_of_three_axes_300K_microohm_cm": 27, "current_weighted_mean_free_path_300K_nm": 5.6, "drude_lifetime_300K_fs": 9.1, "electronic_thermal_conductivity_by_wiedemann_franz_300K_W_per_m_K": 32, "plasma_energy_eV": 4.8, "plasma_energy_by_axis_eV": {"a": 4.8, "b": 4.2, "c": 5.5}, "root_mean_square_fermi_speed_1e6_m_per_s": 0.57, "states_of_both_spins_at_fermi_level_per_eV_per_atom": 0.69, "electron_phonon_coupling_lambda": 0.46, "transport_electron_phonon_coupling": 0.46, "phonon_energy_below_which_half_of_the_transport_coupling_lies_meV": 8.3, "phonon_energy_below_which_half_of_the_resistivity_at_77K_lies_meV": 8.0}, "structure": {"cell": {"a": 3.97, "b": 11.091, "c": 4.653}, "sites": [["La", "4c", 0, 0.1345, 0.25], ["Pd", "4c", 0, 0.4121, 0.25]], "relaxed_in": "r²SCAN", "starting_structure": "a calculated one from the Materials Project"}, "ground_state": {"method": "r²SCAN", "program": "dft", "energy_above_hull_meV_per_atom": 0, "magnetic_order": "none"}, "notes_on_the_results": {"notes": ["In μΩ cm, the resistivity is 1207 times the transport coupling, λ_tr, over the square of the plasma energy in eV, times 0.99 for how fully 300 K excites the phonons, and times 0.99 for the rest: the current favours the states that scatter least, and the bands change within kT of the Fermi level. The rise with temperature and the value at 77 K are by Ziman's formula, which at 77 K lay 10 to 80% above the full Boltzmann equation in our tests.", "The wire is a square one along c, the best of three directions at right angles, whose walls scatter every electron diffusely. Wires in other directions may differ: in our two tests on cubic metals, they gave up to 7% more in NiAl, and about twice as much in ReO₃.", "The mean free path isn't scaled to the converged plasma energy, and its convergence with the mesh for the Fermi surface wasn't checked. With an eighth of the points on the mesh for the Fermi surface, the resistivity comes out within 1%, and the wire's differs by 1%. The full mesh's density of states is within 3% of the converged one. The phonons' own mesh wasn't refined. The phonons were calculated directly at none of the wavevectors that would double the primitive cell, so an instability there could be missed."]}, "run_times": {"this_property": ["r²SCAN single point (4 atoms, 96 k-points): 5 s on 4 vCPUs (AMD EPYC).", "r²SCAN relaxation (4 atoms, 420 k-points, 5 steps): 16 s on 4 vCPUs (AMD EPYC).", "r²SCAN relaxation (4 atoms, 2,112 k-points, 5 steps): 18 s on 16 vCPUs (AMD EPYC).", "r²SCAN DFPT electron–phonon coupling with its ground state, Boltzmann resistivity and Eliashberg equations (4 atoms, 405 k-points, 15-point q-mesh, 7,680-point fine k- and q-mesh): 56 min on 60 vCPUs (Intel Xeon).", "Together these used 56 vCPU-hours."]}}